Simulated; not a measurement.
{"formula": "RhPtZn6", "space_group": "Pmm2", "property": "electric field gradients and quadrupole couplings", "method": {"name": "r²SCAN", "program": "dft", "known_error": "These runs use's own PAW data, which differ from the ground state's."}, "notes": ["The gradients are for atoms at rest. Vzz is the tensor's principal value of largest size. A coupling is the size of eQVzz/h, for the isotope's tabulated quadrupole moment Q (Stone, IAEA, INDC(NDS)-0833, 2021). A site's number counts its element's sites in the structure's order.", "Spin–orbit coupling is left out, which can move the gradients at and beside Pt. In our tests it moved some heavy elements' by next to nothing, and Bi's in Bi₂Se₃ by over half.", "At Rh, Zn1, Zn2, Zn3 and Zn4, a coarser mesh of k-points may change the gradient by up to a quarter, or by 0.04 × 10²¹ V/m² where it is small.", "We haven't compared a gradient at Pt with measurement, so the known error doesn't cover it."], "caution": "Some of these results are doubtful; see the notes after them.", "values": {"sites": {"Rh": {"Vzz_1e21_V_per_m2": 2.1, "asymmetry": 0.24}, "Pt": {"Vzz_1e21_V_per_m2": 5.9, "asymmetry": 0.74, "Vzz_axis": "along b (towards a neighbouring Zn)"}, "Zn1": {"Vzz_1e21_V_per_m2": 4.09, "asymmetry": 0.43, "isotope": "67Zn", "quadrupole_coupling_size_MHz": 12.1, "highest_NQR_line_MHz": 3.5}, "Zn2": {"Vzz_1e21_V_per_m2": 4.09, "asymmetry": 0.07, "isotope": "67Zn", "quadrupole_coupling_size_MHz": 12.1, "highest_NQR_line_MHz": 3.62}, "Zn3": {"Vzz_1e21_V_per_m2": -3.1, "asymmetry": 0.63, "isotope": "67Zn", "quadrupole_coupling_size_MHz": 9.13, "highest_NQR_line_MHz": 2.57}, "Zn4": {"Vzz_1e21_V_per_m2": 2.85, "asymmetry": 0.1, "isotope": "67Zn", "quadrupole_coupling_size_MHz": 8.4, "highest_NQR_line_MHz": 2.52}}}, "structure": {"cell": {"a": 4.31, "b": 5.291, "c": 4.827}, "sites": [["Rh", "1a", 0, 0, 0], ["Pt", "1d", 0.5, 0.5, 0.3359], ["Zn", "1b", 0, 0.5, 0.0219], ["Zn", "1c", 0.5, 0, 0.3044], ["Zn", "2g", 0, 0.2419, 0.5101], ["Zn", "2h", 0.5, 0.2513, 0.8292]], "relaxed_in": "r²SCAN", "starting_structure": "a calculated one from the Open Quantum Materials Database"}, "ground_state": {"method": "r²SCAN", "program": "dft", "energy_above_hull_meV_per_atom": 24, "magnetic_order": "none"}, "notes_on_the_results": {"notes": ["At Pt, a coarser mesh of k-points changes the gradient by 6%.", "By Löwdin's projections in the DFT code, Pt's d orbitals hold 9.37 electrons, and dxy + dx²−y² − (dxz + dyz)/2 − dz² is +0.01, with z along the axis of Vzz. These counts move charge from anions to cations, so they compare only between sites with like neighbours, and to about 0.03 electron. A positive imbalance makes Vzz more positive, but uneven p orbitals, which aren't counted, often outweigh it.", "The gradient at Pt is what is left of large parts that cancel."]}, "run_times": {"this_property": ["r²SCAN single point with electric field gradients (8 atoms, 3,432 k-points): 2.6 min on 4 vCPUs (Intel Xeon).", "r²SCAN single point with electric field gradients on a coarser k-mesh as a check (8 atoms, 1,760 k-points): 30 s on 4 vCPUs (Intel Xeon).", "r²SCAN single point (8 atoms, 784 k-points): 56 s on 4 vCPUs (AMD EPYC).", "Together these used 16 vCPU-minutes."]}}